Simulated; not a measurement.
{"subject": "A step of wet etching: the Si–B bond of SiH₂(OH)–BH₃⁻, attacked in water by water, with 3 further water molecules", "context": "The cluster is a free molecule that stands for one site of boron-doped silicon, with no lattice to hold it. The etchant is met in rinses and every aqueous bath. Clusters and etchants are crossed systematically, so this needn't be a workable etch, and one step's rate isn't a film's etch rate.", "cluster_smiles": "O[SiH2:1][BH3-:2]", "etchant_smiles": "[OH2:3]", "numbered_atoms": "1 is the centre, 2 leaves it, and 3 or an atom like it attacks. Protons on N, O, S and halogens are free to move, so the names are of the starting forms.", "total_charge": -1, "method": {"search": "A learned potential (OrbMol-v2), with a correction for the solvent that we fitted to DFT, searched at random for the complexes, intermediates and saddles, with protons passing directly or by way of the other molecules. It kept only paths on which the named etchant breaks the named bond, though a water may bind the centre too, and which leave the cluster's other bonds whole. So an attack by another of the molecules, on another bond or on a capping group may be faster. Most of that search ran on a quicker network that we taught to copy the potential, which then refined the lowest. All structures are closed shells, so no path by way of radicals, or of the solid's own electrons and holes, was searched.", "structures_and_vibrations": "B3LYP-D4 in PySCF, in a C-PCM continuum of water with SMD's radii (but at least 2 Å for metals), then converged the lowest candidates, followed each saddle downhill to both its ends by relaxations in short steps, and gave the vibrations, by differences of its forces. Its basis is def2-SVP on H to F, and def2-TZVP on heavier atoms without the main groups' f functions, with diffuse functions on N, chalcogens and halogens. Every structure, vibration and energy here is from DFT or beyond. ", "energies": "Final energies are single points by PySCF, in the def2-TZVPD basis with density fitting, in SMD's continuum of water at 25 °C, with SMD18's radii for Br and I and at least 2 Å for each metal. Elements past Kr have def2's scalar-relativistic core potentials, and there is no other relativity, no spin–orbit coupling and no counterpoise correction. The second continuum is C-PCM, with 1.2 times the van der Waals radii (1.32 Å for H, and at least 2.4 Å for metals) and no surface tensions. The values in a vacuum are on the same structures. There most ions with two or more negative charges don't bind their last electrons, which only the basis holds in. CCSD(T) is a composite estimate of its basis limit in a vacuum, with ωB97M-V's solvation energy added: Hartree–Fock in quadruple zeta, MP2's correlation extrapolated from triple and quadruple zeta (both by PySCF), and Psi4's DLPNO-CCSD(T) less its local MP2 in triple zeta, with its normal cut-offs, but for a tight one on pairs and looser ones on triples. The bases are jun-cc-pV(n+d)Z for H, B to F and Al to Cl, cc-pwCVnZ for the d block, and aug-cc-pwCVnZ less its highest diffuse shell for the heavier p block, with core potentials from Cu on. The d block's outer cores and the heavier p block's d shells are correlated, and other cores are frozen. On 14 small reactions of ours, the local approximation was 0.014 eV (0.6% of their mean size) from canonical CCSD(T) on average, and at most 0.04 eV (3%), and bound every complex a little too weakly.", "charges_and_bond_orders": "Charges, Wiberg's bond orders (both in intrinsic atomic orbitals) and frontier levels are ωB97M-V's in SMD. Atoms are numbered by their lines in that point's own structure, and angles are in degrees.", "free_energies": "A free energy adds to each method's energy the zero-point and thermal terms of a rigid rotor and harmonic oscillator, with Grimme's free-rotor entropy for soft modes, at 1 mol/L. Each state is the lowest arrangement that was found for it, with no symmetry number or entropy of conformers, so values are for one bond. Changes of conformer and of hydrogen bonds, the moves of protons away from an intermediate's centre or within the reactants' and products' complexes, and a metal's uptake of water are all taken to be fast.", "barriers_and_rates": "The barrier is the largest rise in free energy along the path, from the separate reactants, their complex, or any intermediate that is reached before that rise's top. B3LYP-D4, with estimated thermal terms, judges which minima off the path are so reached. But where such a minimum seemed deep enough to raise the barrier, and its way in lay within about 30 kJ/mol of that top, ωB97M-V at 25 °C settles it for all methods. Every method's barrier is along the path that is lowest by ωB97M-V, which needn't be its own lowest. Rates are Eyring's, with no tunnelling or recrossing. The continuum is that of pure water at 25 °C at every temperature, which is a rough stand-in for a hot or concentrated bath, and its own entropy is counted in the energy. Bringing molecules together costs a gas's entropy here, so a barrier from the separate reactants probably grows too fast with temperature, by roughly 15 kJ/mol in 100 K, and these rates give no reliable activation energy."}, "known_errors": "These calculations missed their check against measurements, in every method. On 31 measured rates of molecules in water, ωB97M-V's barriers are 13 kJ/mol (17%) off on average, which is over a hundredfold in rate. It orders 49 of 53 clearly different pairs of molecules' rates rightly, but its differences are about as far off as the measured ones are large. Against 19 etch rates of Si, Ge and their compounds, each taken as one site's barrier, it's 27 kJ/mol (30%) off, and orders only 16 of 21 clear pairs rightly, so it doesn't predict selectivities. Its 22 activation energies are 30 kJ/mol (51%) too low on average. No molecule tested an oxidation, fluoride's attack on Si, or any bond of Si or Ge but Si–O, and nothing tested HfO₂, ZrO₂, a low-k film or any III–V compound but AlN. In our own tests, three new searches in place of the one, with an earlier and less thorough way of following them up, moved 102 barriers by 4 kJ/mol (6%) on average, 13 of them by over 10, and by at most 26. Converging and vibrating the structures again in a triple-zeta basis on every atom moved 21 smaller cases' barriers by 1.2 kJ/mol (1.4%) on average, and by at most 4. The forces leave out the grid's response. Adding it, on a finer grid, moved 34 structures' free energies by 0.3 kJ/mol on average (0.4% of a typical barrier), and by at most 3.", "separate_reactants": {"about": "The zero of every level is the cluster alone at 1 mol/L, and the etchant together with its waters at 13.8 mol/L, which is pure water's 55.3 shared among such clusters, each in the continuum.", "cluster": {"centre": "Si2", "centre's_charge": 0.96, "centre's_neighbours": [{"atoms": "Si2–B1", "group": "BH₃, which leaves", "length_ang": 1.992, "bond_order": 1.02, "charge": -0.78}, {"atoms": "Si2–O3", "group": "OH", "length_ang": 1.71, "bond_order": 0.7, "charge": -0.94, "hydrogen_bonds_accepted": 0, "angle_from_the_leaving_atom": 115}, {"atoms": "Si2–H7", "group": "H", "length_ang": 1.504, "bond_order": 0.9, "charge": -0.21, "angle_from_the_leaving_atom": 117}, {"atoms": "Si2–H8", "group": "H", "length_ang": 1.509, "bond_order": 0.88, "charge": -0.23, "angle_from_the_leaving_atom": 115}], "highest_filled_eV": -8.628, "lowest_empty_eV": 1.025}, "etchant_with_its_waters": {"molecules": "4 H₂O", "highest_filled_eV": -11.552}}, "mechanism": "direct: no adduct of the new group was found to lie on the path", "lowest_path_found": [{"point": "the reactants' complex", "molecules": "BSiH₆O⁻ + 4 H₂O", "free_energy_at_25_C_kJ_per_mol": {"ωB97M-V": 15.8, "PBE0-D3(BJ)": 11.4, "r²SCAN-D4": 10.4, "LC-ωPBE-D3(BJ)": 16.7, "CCSD(T)": 17.0, "ωB97M-V in C-PCM": 11.5}, "energy_without_thermal_terms_by_ωB97M-V_kJ_per_mol": -31.3, "centre": "Si2", "centre's_charge": 0.94, "centre's_neighbours": [{"atoms": "Si2–B3", "group": "BH₃, which leaves", "length_ang": 1.994, "bond_order": 1.02, "charge": -0.79}, {"atoms": "Si2–O1", "group": "OH", "length_ang": 1.707, "bond_order": 0.69, "charge": -0.9, "hydrogen_bonds_accepted": 1, "angle_from_the_leaving_atom": 116}, {"atoms": "Si2–H9", "group": "H", "length_ang": 1.503, "bond_order": 0.91, "charge": -0.2, "angle_from_the_leaving_atom": 116}, {"atoms": "Si2–H10", "group": "H", "length_ang": 1.509, "bond_order": 0.89, "charge": -0.22, "angle_from_the_leaving_atom": 115}]}, {"point": "saddle 1", "what": "Between the two ends of its descents, H15 moves from O4 to B3.", "unstable_mode_per_cm": "518i", "that_mode_mostly_changes": ["O4–H15", "B3–H15"], "free_energy_at_25_C_kJ_per_mol": {"ωB97M-V": 146.5, "PBE0-D3(BJ)": 129.8, "r²SCAN-D4": 118.2, "LC-ωPBE-D3(BJ)": 140.1, "CCSD(T)": 148.1, "ωB97M-V in C-PCM": 143.8}, "energy_without_thermal_terms_by_ωB97M-V_kJ_per_mol": 104.7, "centre": "Si2", "centre's_charge": 0.95, "centre's_neighbours": [{"atoms": "Si2–B3", "group": "BH₃, which leaves", "length_ang": 2.016, "bond_order": 0.97, "charge": -0.6}, {"atoms": "Si2–O1", "group": "O", "length_ang": 1.641, "bond_order": 0.84, "charge": -1.03, "hydrogen_bonds_accepted": 3, "angle_from_the_leaving_atom": 117}, {"atoms": "Si2–H9", "group": "H", "length_ang": 1.512, "bond_order": 0.87, "charge": -0.23, "angle_from_the_leaving_atom": 111}, {"atoms": "Si2–H10", "group": "H", "length_ang": 1.511, "bond_order": 0.88, "charge": -0.22, "angle_from_the_leaving_atom": 108}], "other_changing_bonds": [{"atoms": "B3–H15", "length_ang": 1.606, "bond_order": 0.28}, {"atoms": "O4–H15", "length_ang": 1.462, "bond_order": 0.23}]}, {"point": "intermediate 1", "what": "an intermediate with the bond whole", "molecules": "BSiH₆O⁻ + 4 H₂O", "free_energy_at_25_C_kJ_per_mol": {"ωB97M-V": 43.5, "PBE0-D3(BJ)": 46.6, "r²SCAN-D4": 33.7, "LC-ωPBE-D3(BJ)": 49.9, "CCSD(T)": 40.7, "ωB97M-V in C-PCM": 40.8}, "energy_without_thermal_terms_by_ωB97M-V_kJ_per_mol": -0.8, "centre": "Si2", "centre's_charge": 1.25, "centre's_neighbours": [{"atoms": "Si2–B3", "group": "BH₄, which leaves", "length_ang": 2.404, "bond_order": 0.27, "charge": -0.34}, {"atoms": "Si2–O1", "group": "O", "length_ang": 1.589, "bond_order": 0.99, "charge": -1.03, "hydrogen_bonds_accepted": 3, "angle_from_the_leaving_atom": 127}, {"atoms": "Si2–H9", "group": "H", "length_ang": 1.479, "bond_order": 0.87, "charge": -0.19, "angle_from_the_leaving_atom": 93}, {"atoms": "Si2–H10", "group": "H", "length_ang": 1.479, "bond_order": 0.87, "charge": -0.19, "angle_from_the_leaving_atom": 93}]}, {"point": "saddle 2", "what": "Between the two ends of its descents, Si2–O4 forms and Si2–B3 breaks.", "unstable_mode_per_cm": "96i", "that_mode_mostly_changes": ["Si2–O4"], "free_energy_at_25_C_kJ_per_mol": {"ωB97M-V": 54.2, "PBE0-D3(BJ)": 60.4, "r²SCAN-D4": 45.6, "LC-ωPBE-D3(BJ)": 63.5, "CCSD(T)": 56.4, "ωB97M-V in C-PCM": 51.2}, "energy_without_thermal_terms_by_ωB97M-V_kJ_per_mol": 6.3, "centre": "Si2", "centre's_charge": 1.24, "centre's_neighbours": [{"atoms": "Si2–B3", "group": "BH₄, which leaves", "length_ang": 2.598, "bond_order": 0.19, "charge": -0.35}, {"atoms": "Si2–O1", "group": "O", "length_ang": 1.59, "bond_order": 1.0, "charge": -1.08, "hydrogen_bonds_accepted": 2, "angle_from_the_leaving_atom": 119}, {"atoms": "Si2–O4", "group": "OH₂", "length_ang": 2.518, "bond_order": 0.15, "charge": -0.78, "hydrogen_bonds_accepted": 0, "angle_from_the_leaving_atom": 152}, {"atoms": "Si2–H9", "group": "H", "length_ang": 1.473, "bond_order": 0.87, "charge": -0.19, "angle_from_the_leaving_atom": 86}, {"atoms": "Si2–H10", "group": "H", "length_ang": 1.474, "bond_order": 0.86, "charge": -0.2, "angle_from_the_leaving_atom": 87}]}, {"point": "the products' complex", "molecules": "SiH₄O₂ + BH₄⁻ + 3 H₂O", "free_energy_at_25_C_kJ_per_mol": {"ωB97M-V": -81.1, "PBE0-D3(BJ)": -71.4, "r²SCAN-D4": -84.4, "LC-ωPBE-D3(BJ)": -72.0, "CCSD(T)": -78.4, "ωB97M-V in C-PCM": -84.8}, "energy_without_thermal_terms_by_ωB97M-V_kJ_per_mol": -124.3, "centre": "Si2", "centre's_charge": 1.38, "centre's_neighbours": [{"atoms": "Si2–B3", "group": "BH₄, which leaves", "length_ang": 3.991, "bond_order": 0, "charge": -0.58}, {"atoms": "Si2–O1", "group": "OH", "length_ang": 1.658, "bond_order": 0.74, "charge": -0.88, "hydrogen_bonds_accepted": 1}, {"atoms": "Si2–O6", "group": "OH", "length_ang": 1.639, "bond_order": 0.79, "charge": -0.95, "hydrogen_bonds_accepted": 0}, {"atoms": "Si2–H9", "group": "H", "length_ang": 1.482, "bond_order": 0.86, "charge": -0.22}, {"atoms": "Si2–H10", "group": "H", "length_ang": 1.477, "bond_order": 0.89, "charge": -0.19}], "imaginary_modes_counted_as_real_per_cm": ["58i"]}], "barrier": {"at_25_C_kJ_per_mol": {"ωB97M-V": 146.5, "PBE0-D3(BJ)": 129.8, "r²SCAN-D4": 118.2, "LC-ωPBE-D3(BJ)": 140.1, "CCSD(T)": 148.1, "ωB97M-V in C-PCM": 143.8}, "range_over_the_methods_kJ_per_mol": 29.9, "that_range_as_percent_of_ωB97M-V's_barrier": 20, "by_ωB97M-V_it_runs": "from the separate reactants to saddle 1", "its_parts_by_ωB97M-V_kJ_per_mol": {"energy_in_a_vacuum": 48.3, "the_continuum": 56.4, "zero_point_energy": 0.8, "thermal_enthalpy": -2.7, "minus_T_times_entropy": 43.7}, "the_same_rise_by_the_structures'_B3LYP-D4_kJ_per_mol": 123.6}, "rates": [{"celsius": 25, "barrier_by_ωB97M-V_kJ_per_mol": 146.5, "log10_of_the_rate_per_second_in_pure_water": {"ωB97M-V": -12.9, "PBE0-D3(BJ)": -10.0, "r²SCAN-D4": -7.9, "LC-ωPBE-D3(BJ)": -11.8, "CCSD(T)": -13.1, "ωB97M-V in C-PCM": -12.4}}, {"celsius": 80, "barrier_by_ωB97M-V_kJ_per_mol": 155.2, "log10_of_the_rate_per_second_in_pure_water": {"ωB97M-V": -10.1, "PBE0-D3(BJ)": -7.6, "r²SCAN-D4": -5.9, "LC-ωPBE-D3(BJ)": -9.1, "CCSD(T)": -10.3, "ωB97M-V in C-PCM": -9.7}}, {"celsius": 160, "barrier_by_ωB97M-V_kJ_per_mol": 168.1, "log10_of_the_rate_per_second_in_pure_water": {"ωB97M-V": -7.3, "PBE0-D3(BJ)": -5.3, "r²SCAN-D4": -3.9, "LC-ωPBE-D3(BJ)": -6.5, "CCSD(T)": -7.5, "ωB97M-V in C-PCM": -7.0}}], "another_path": {"mechanism": "direct: no adduct of the new group was found to lie on the path", "points": ["the reactants' complex", {"point": "saddle 3", "what": "Between the two ends of its descents, H8 moves from O7 to O4 and H15 moves from O4 to B3.", "unstable_mode_per_cm": "597i", "that_mode_mostly_changes": ["O4–H15", "B3–H15"], "free_energy_at_25_C_kJ_per_mol": {"ωB97M-V": 146.9, "PBE0-D3(BJ)": 128.0, "r²SCAN-D4": 117.5, "LC-ωPBE-D3(BJ)": 138.8, "CCSD(T)": 151.5, "ωB97M-V in C-PCM": 141.5}, "energy_without_thermal_terms_by_ωB97M-V_kJ_per_mol": 109.6, "centre": "Si2", "centre's_charge": 0.98, "centre's_neighbours": [{"atoms": "Si2–B3", "group": "BH₃, which leaves", "length_ang": 2.005, "bond_order": 0.95, "charge": -0.61}, {"atoms": "Si2–O1", "group": "OH", "length_ang": 1.673, "bond_order": 0.75, "charge": -0.94, "hydrogen_bonds_accepted": 1, "angle_from_the_leaving_atom": 117}, {"atoms": "Si2–H9", "group": "H", "length_ang": 1.5, "bond_order": 0.89, "charge": -0.21, "angle_from_the_leaving_atom": 114}, {"atoms": "Si2–H10", "group": "H", "length_ang": 1.495, "bond_order": 0.91, "charge": -0.18, "angle_from_the_leaving_atom": 108}], "other_changing_bonds": [{"atoms": "B3–H15", "length_ang": 1.564, "bond_order": 0.3}, {"atoms": "O4–H8", "length_ang": 1.068, "bond_order": 0.59}, {"atoms": "O4–H15", "length_ang": 1.474, "bond_order": 0.22}, {"atoms": "O7–H8", "length_ang": 1.426, "bond_order": 0.27}]}, {"point": "intermediate 2", "what": "an intermediate with the bond whole", "molecules": "BSiH₇O + OH⁻ + 3 H₂O", "free_energy_at_25_C_kJ_per_mol": {"ωB97M-V": 87.0, "PBE0-D3(BJ)": 81.5, "r²SCAN-D4": 70.9, "LC-ωPBE-D3(BJ)": 85.4, "CCSD(T)": 88.7, "ωB97M-V in C-PCM": 87.6}, "energy_without_thermal_terms_by_ωB97M-V_kJ_per_mol": 45.9, "centre": "Si2", "centre's_charge": 1.25, "centre's_neighbours": [{"atoms": "Si2–B3", "group": "BH₄, which leaves", "length_ang": 2.225, "bond_order": 0.36, "charge": -0.35}, {"atoms": "Si2–O1", "group": "OH", "length_ang": 1.641, "bond_order": 0.79, "charge": -0.92, "hydrogen_bonds_accepted": 1, "angle_from_the_leaving_atom": 125}, {"atoms": "Si2–H9", "group": "H", "length_ang": 1.473, "bond_order": 0.89, "charge": -0.17, "angle_from_the_leaving_atom": 99}, {"atoms": "Si2–H10", "group": "H", "length_ang": 1.469, "bond_order": 0.91, "charge": -0.15, "angle_from_the_leaving_atom": 100}]}, {"point": "saddle 4", "what": "Between the two ends of its descents, H8 moves from O1 to O6 and H19 moves from O6 to O5.", "unstable_mode_per_cm": "842i", "that_mode_mostly_changes": ["O5–H19", "O6–H19"], "free_energy_at_25_C_kJ_per_mol": {"ωB97M-V": 79.0, "PBE0-D3(BJ)": 71.0, "r²SCAN-D4": 58.2, "LC-ωPBE-D3(BJ)": 76.1, "CCSD(T)": 82.4, "ωB97M-V in C-PCM": 78.4}, "energy_without_thermal_terms_by_ωB97M-V_kJ_per_mol": 49.6, "note": "By ωB97M-V, with the thermal terms, it lies under a neighbouring minimum, and so is no barrier from that side.", "centre": "Si2", "centre's_charge": 1.25, "centre's_neighbours": [{"atoms": "Si2–B3", "group": "BH₄, which leaves", "length_ang": 2.247, "bond_order": 0.34, "charge": -0.36}, {"atoms": "Si2–O1", "group": "OH", "length_ang": 1.631, "bond_order": 0.82, "charge": -0.94, "hydrogen_bonds_accepted": 1, "angle_from_the_leaving_atom": 126}, {"atoms": "Si2–H9", "group": "H", "length_ang": 1.474, "bond_order": 0.89, "charge": -0.17, "angle_from_the_leaving_atom": 98}, {"atoms": "Si2–H10", "group": "H", "length_ang": 1.47, "bond_order": 0.91, "charge": -0.16, "angle_from_the_leaving_atom": 99}], "other_changing_bonds": [{"atoms": "O1–H8", "length_ang": 1.054, "bond_order": 0.61}, {"atoms": "O5–H19", "length_ang": 1.24, "bond_order": 0.41}, {"atoms": "O6–H8", "length_ang": 1.461, "bond_order": 0.24}, {"atoms": "O6–H19", "length_ang": 1.188, "bond_order": 0.46}], "other_imaginary_modes_counted_as_real_per_cm": ["28i"]}, "intermediate 1", "saddle 2", "the products' complex"], "barrier_at_25_C_kJ_per_mol": {"ωB97M-V": 146.9, "PBE0-D3(BJ)": 128.0, "r²SCAN-D4": 117.5, "LC-ωPBE-D3(BJ)": 138.8, "CCSD(T)": 151.5, "ωB97M-V in C-PCM": 141.5}}, "net_reaction": {"about": "That bond's reaction with the neutral reagent, between separate molecules in the continuum with no explicit water, each at 1 mol/L but for water, which is pure. Against eight measured equilibria, ωB97M-V's net reactions are 28 kJ/mol (109%) too favourable for the four in which HF replaces a borate's OH, and 6 (47%) off on average for the rest.", "smiles": "O + [BH3-][SiH2]O >> O[SiH2]O + [BH4-]", "free_energy_at_25_C_kJ_per_mol": {"ωB97M-V": -101.6, "PBE0-D3(BJ)": -87.7, "r²SCAN-D4": -99.8, "LC-ωPBE-D3(BJ)": -93.5, "CCSD(T)": -99.8, "ωB97M-V in C-PCM": -100.9}, "energy_without_thermal_terms_by_ωB97M-V_kJ_per_mol": -90.1}, "starts_in_the_search": 8859, "series": ["SiH₂(OH) bound to a dopant, in which what changes is the group that leaves", "SiH₂(OH)–BH₃⁻ with each etchant"], "structures_ang": {"the separate cluster": ["B 1.036 -0.661 -0.185", "Si -0.645 0.398 -0.329", "O -1.423 0.702 1.164", "H 1.518 -0.784 -1.320", "H 0.787 -1.776 0.290", "H 1.832 -0.053 0.545", "H -1.763 -0.203 -1.136", "H -0.500 1.759 -0.964", "H -0.841 0.617 1.934"], "the reactants' complex": ["O 0.254 -1.031 -1.386", "Si -0.391 -2.158 -0.278", "B -0.310 -1.635 1.645", "O 0.844 1.438 1.489", "O -1.372 1.021 -2.060", "O 2.402 0.426 -0.504", "O -0.927 2.846 -0.078", "H 0.185 1.964 0.972", "H -1.767 -2.362 -0.849", "H 0.293 -3.464 -0.602", "H 0.868 -1.465 1.981", "H -0.960 -0.595 1.821", "H -0.810 -2.547 2.315", "H 3.097 -0.118 -0.103", "H 0.375 0.607 1.706", "H -1.098 1.338 -2.934", "H -0.769 0.256 -1.859", "H 1.918 0.831 0.263", "H 1.071 -0.563 -1.083", "H -1.779 3.005 0.354", "H -1.124 2.208 -0.812"], "saddle 1": ["O 0.197 0.390 0.988", "Si -1.387 0.386 0.558", "B -1.887 -0.734 -1.042", "O 0.841 -0.571 -2.163", "O 1.430 -1.771 0.204", "O 0.875 0.940 3.448", "O 1.637 1.653 -0.795", "H 1.170 0.319 -1.868", "H -1.843 1.817 0.378", "H -2.223 -0.077 1.729", "H -1.615 -1.921 -0.966", "H -3.056 -0.544 -1.356", "H -1.482 -0.269 -2.204", "H 1.127 -1.158 -1.413", "H -0.604 -0.464 -1.968", "H 0.974 -0.945 0.585", "H 2.363 -1.686 0.446", "H 0.590 0.181 3.978", "H 0.595 0.716 2.501", "H 1.083 1.236 -0.053", "H 1.214 2.502 -0.988"], "intermediate 1": ["O -0.241 -0.011 0.464", "Si -1.616 -0.749 0.163", "B -2.347 -1.653 -1.941", "O 2.929 1.695 0.970", "O 0.551 2.386 -0.380", "O 0.708 0.976 2.825", "O 2.239 -0.971 0.357", "H -1.334 -1.032 -1.409", "H -2.806 0.119 0.284", "H -1.771 -2.046 0.857", "H -1.808 -2.676 -2.318", "H -3.211 -1.846 -1.101", "H -2.678 -0.853 -2.796", "H 2.182 2.081 0.459", "H 2.857 0.738 0.754", "H 0.194 1.488 -0.122", "H 0.624 2.361 -1.346", "H 1.544 1.319 2.458", "H 0.274 0.584 2.026", "H 1.282 -0.681 0.353", "H 2.429 -1.228 -0.557"], "saddle 2": ["O 0.738 0.337 0.878", "Si 0.809 0.309 -0.710", "B 1.890 2.303 -1.976", "O -0.324 -1.939 -0.650", "O -1.655 0.572 1.934", "O -2.839 -1.106 0.149", "O 0.958 -2.104 1.893", "H 1.557 1.788 -0.837", "H 1.828 -0.536 -1.357", "H -0.412 0.592 -1.485", "H 3.103 2.411 -1.860", "H 1.554 1.555 -2.881", "H 1.275 3.360 -1.963", "H 0.065 -2.272 0.185", "H -1.256 -1.718 -0.406", "H -1.936 1.496 1.857", "H -0.727 0.540 1.540", "H -2.495 -0.478 0.837", "H -3.341 -1.772 0.642", "H 0.305 -2.193 2.603", "H 0.904 -1.144 1.607"], "the products' complex": ["O 0.885 1.009 1.163", "Si 2.132 1.186 0.084", "B -1.795 1.598 -0.492", "O -0.543 -2.900 -0.122", "O 0.324 -1.546 2.097", "O 2.224 -0.069 -0.967", "O -0.129 -0.878 -1.933", "H -0.001 1.344 0.874", "H 1.953 2.474 -0.627", "H 3.384 1.168 0.868", "H -2.775 2.275 -0.825", "H -0.880 1.746 -1.313", "H -2.108 0.403 -0.416", "H -0.283 -2.437 0.715", "H -1.483 -3.109 -0.012", "H 0.507 -0.621 1.811", "H -1.416 1.990 0.627", "H -0.708 -0.156 -1.610", "H -0.333 -1.466 2.805", "H -0.326 -1.636 -1.328", "H 1.374 -0.376 -1.396"], "saddle 3": ["O -0.205 -1.407 -0.853", "Si -1.729 -0.724 -0.746", "B -2.059 0.539 0.776", "O -0.023 2.088 -0.786", "O 0.972 -2.337 1.518", "O 2.947 -0.358 1.205", "O 1.708 0.311 -0.999", "H 0.752 1.368 -0.930", "H -2.075 -0.148 -2.087", "H -2.639 -1.898 -0.580", "H -3.249 0.816 0.756", "H -1.666 0.066 1.829", "H -1.599 1.737 0.866", "H -0.409 2.259 -1.659", "H -1.066 1.541 0.100", "H 0.471 -2.104 0.705", "H 1.695 -1.670 1.523", "H 2.516 -0.052 0.340", "H 2.857 0.392 1.812", "H 0.577 -0.756 -0.973", "H 2.223 0.339 -1.818"], "intermediate 2": ["O 1.121 -1.546 -0.517", "Si 0.399 -1.008 -1.889", "B -0.508 1.006 -2.163", "O -0.401 -1.857 1.567", "O 2.199 0.649 1.168", "O -0.145 0.524 2.392", "O -1.907 1.965 1.088", "H 0.542 -1.730 0.298", "H -0.780 -1.835 -2.198", "H 1.470 -0.944 -2.893", "H -0.487 0.266 -3.144", "H -1.647 1.185 -1.790", "H 0.228 1.956 -2.310", "H -0.030 -2.468 2.221", "H -0.313 -0.902 1.983", "H 2.079 -0.079 0.532", "H 0.011 0.409 -1.149", "H 1.334 0.643 1.684", "H -0.165 0.633 3.353", "H -1.770 1.718 0.161", "H -1.230 1.415 1.605"], "saddle 4": ["O 0.745 -0.134 -1.811", "Si 1.537 -1.202 -0.866", "B 1.658 -1.127 1.377", "O 0.478 2.514 -0.614", "O -1.951 1.548 0.088", "O -1.765 -0.016 -1.756", "O -1.650 0.183 2.361", "H -0.309 -0.128 -1.809", "H 0.950 -2.548 -0.994", "H 2.967 -1.064 -1.177", "H 2.382 -0.303 1.890", "H 2.300 -2.022 0.835", "H 0.736 -1.586 2.018", "H -0.438 2.262 -0.316", "H 0.761 1.722 -1.109", "H 1.038 -0.428 0.493", "H -2.750 2.088 0.003", "H -2.149 -0.863 -1.487", "H -1.917 0.740 -0.853", "H -0.848 -0.340 2.212", "H -1.776 0.703 1.514"]}, "run_times": ["search by a learned potential (OrbMol-v2) plus a model of solvation, 2 runs (12 to 21 atoms): 287 to 1,010 s each on 16 vCPUs (AMD EPYC).", "convergence of saddles, with the descents to their ends, by B3LYP-D4 in C-PCM water, in PySCF, 4 runs (21 atoms): 582 to 704 s each on 4 vCPUs (AMD EPYC).", "relaxation of the lowest candidates by B3LYP-D4 in C-PCM water, in PySCF, 10 runs (3 to 21 atoms): 14 to 406 s each on 4 vCPUs (AMD EPYC).", "vibrations by B3LYP-D4 in C-PCM water, in PySCF, 8 runs (21 atoms): 224 to 322 s each on 16 vCPUs (AMD EPYC, Intel Xeon).", "search by a learned potential (OrbMol-v2) plus a model of solvation, 4 runs (3 to 9 atoms): 10 to 135 s each on 4 vCPUs (AMD EPYC, Intel Xeon).", "vibrations by B3LYP-D4 in C-PCM water, in PySCF, 5 runs (3 to 12 atoms): 7 to 235 s each on 4 vCPUs (AMD EPYC, Intel Xeon).", "def2-TZVPD single points in PySCF, in four functionals in SMD water, and in ωB97M-V also in C-PCM and a vacuum, 13 runs (3 to 21 atoms): 18 to 422 s each on 4 vCPUs (AMD EPYC, Intel Xeon)."]}